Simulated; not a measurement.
{"step": "Si2Cl6* → SiCl2SiCl3* + Cl*", "covered_by": "CH3O*, 10 in the cell, or 6.5 a nm²", "face": "TaSi₂(10-12)", "about": "Part of a network of reactions for the thermal atomic layer deposition of TaSi2 on itself. The slab was cut from the crystal at rev-vdW-DF2's lattice (a = 4.800, c = 6.586 Å), and is 7.6 Å thick, with its lowest 52% of atoms held and Si outermost. In rev-vdW-DF2 it had the lowest surface energy of 24 endings of 6 low-index faces that aren't polar, each in its smallest cell, at chemical potentials midway between those of the film's equilibria with its two neighbouring solids. In rev-vdW-DF2's tests of this slab with Cl, CO and an adatom, a finer k-mesh than the energies' moved an energy of adsorption by up to 0.009 eV (0.6%), a wider cell (where the site was the same) by 0.01 eV (0.7%), and more held layers by 0.06 eV (3.8%), where the percentages are of those energies' mean size.", "method": "Plane-wave PAW DFT in our DFT code. rev-vdW-DF2 made the structures and vibrations, from starts that learned potentials proposed, and r²SCAN+rVV10, optB88-vdW and RPBE are single points on those structures. optB88-vdW is close kin to rev-vdW-DF2, so their agreement shows little. RPBE has no dispersion, so it binds large fragments too weakly, to the slab and to each other. A star marks what is adsorbed. Energies are electronic, with no zero-point energy unless they say so. PET-MAD ran with D3 dispersion. The slab is Ta27Si60, with its lowest 45 atoms held, in a cell of 1.53 nm² by 30 Å, with a dipole correction. Its k-mesh is 2×2 shifted for structures and 3×3 shifted for energies, which are extrapolated from a Gaussian smearing of 0.2 eV. Each energy had a search for lower electronic states. rev-vdW-DF2's also tested for a magnet, and the other methods have spin only where it found one. In a bond or a structure the slab's atoms are marked (s) and the layer's (l), and z is from the slab's highest atom under the layer alone. Atoms count as bonded within 1.22 times the sum of their covalent radii plus 0.1 Å, and hollows of different stacking aren't told apart. Wavenumbers are with the slab held still, so by the reduced mass the stretch of a bond to one of its atoms is too low, by up to about half where that atom is much the lighter. The layer is held still too, so the stretch of a heavy atom's bond to one of its light atoms can be several times too low. The layer's copies are spectators, and whatever the equation names is added to them. Every structure has that same count, which stay whole on the slab but are arranged anew, and its energy is taken against the layer alone, as its own search arranged it, which needn't be the lowest way. What is added can squeeze the spectators into the rest of a small cell, which can cost more than on a wide face at this coverage. Only a metal atom that is added, bare or in a complex, may bond to spectators, and not if one of its ligands is their like. Any other bond to one counts as another species, and so as another step. Whether such a layer would form, or last at a process's temperature, isn't tested here. Each reactant and product is at its lowest found, in a cell of its own with the whole layer. But Si2Cl6* was sought by landing the free molecule, so a lower form may lie behind a barrier. A path may pass through such a form, and the values still count from the given one.", "the_layer_alone_in_rev-vdW-DF2": {"copies_by_their_bonds": {"O to 1 Si and 1 Ta": 6, "O to 1 Si": 4}}, "search": "The learned potential PET-MAD began 18 scans and 40 guesses with the bonds half made, tried tops in 80 further arrangements of the spectators, and refined the lowest. DFT tried 2 of its lowest paths, and a lower one may exist. Moves between sites, of the spectators too, are taken to be faster than the step.", "known_errors": ["Against 15 barriers of small molecules on Ru, Rh, Ir and NiAl, derived from measurements (three are those of functionals that match molecular beams, one of them RPBE), the mean absolute error was 0.41 eV (46% of the mean size) in rev-vdW-DF2, 0.50 (55%) in r²SCAN+rVV10, 0.35 (39%) in optB88-vdW and 0.16 (18%) in RPBE. On average rev-vdW-DF2 put the 7 from the gas 0.56 eV (77%) too low, the 5 splittings on the surface 0.29 eV (31%) too low and the 3 recombinations 0.28 eV (22%) too high. In rev-vdW-DF2, 29 differences between them of over 0.2 eV (0.87 on average) were 58% off, and 86% had the right sign. So rev-vdW-DF2 missed our pass mark (0.2 eV and 25%, with differences under 50% off and 85% right in sign). RPBE met it. Trends between faces are barely tested. No measured case had a halogen, a precursor or a large ligand, or was on Mo or a silicide.", "That check is of clean faces. Among spectators only two values were checked, water's binding among O on Ru and CO's barrier to burning among O on Rh (with 0.44 of a layer, against the measured 0.5), and the mean absolute error was 0.18 eV (20% of the mean size) in rev-vdW-DF2, 0.33 (37%) in r²SCAN+rVV10, 0.18 (21%) in optB88-vdW and 0.27 (30%) in RPBE. These are too few for a pass.", "A lower arrangement may exist. A fragment that is no step's reactant has seldom had such a start.", "Of 161 random states and tops on covered faces, a search twice as long from another seed found one lower by over 0.1 eV for 29 (18%), by 1.12 eV at most, and only a higher one for 25. It found one for 1 of the 2 that had none.", "In 14 random cases with no spin in the narrower cells, VASP's r²SCAN+rVV10 gave the saddles' heights over their two ends within 0.008 eV of this program's on average (1.0% of their mean size), and 0.04 eV at worst."], "outcome": "The top is a saddle that was converged on DFT's forces, with a negative curvature along its mode. DFT relaxations from its two sides gave the structures before and after it. Those could stop at 0.05 eV/Å, so either may be a shelf and no true minimum.", "top_above_the_reactants_eV": {"covered": {"rev-vdW-DF2": 1.25, "r²SCAN+rVV10": 1.48, "optB88-vdW": 1.14, "RPBE": 1.84, "range": "0.70 eV, 49% of their mean size (0.34 eV without RPBE)"}, "clean": {"rev-vdW-DF2": 0.31, "r²SCAN+rVV10": 0.42, "optB88-vdW": 0.36, "RPBE": 0.74}}, "top_above_the_free_molecule_eV": {"covered": {"rev-vdW-DF2": 0.86, "r²SCAN+rVV10": 1.07, "optB88-vdW": 0.56, "RPBE": 2.1, "range": "1.54 eV, 134% of their mean size (0.51 eV without RPBE)", "signs": "agree"}, "clean": {"rev-vdW-DF2": -0.21, "r²SCAN+rVV10": -0.12, "optB88-vdW": -0.31, "RPBE": 1.15}}, "rates": {"about": "By transition-state theory, at kT/h over the highest in free energy of the top and the two sides, with no tunnelling, diffusion or count of equivalent paths. Where two fragments meet, a constant is per site, and is to be multiplied by both coverages. The adsorbate's atoms vibrate harmonically on a rigid slab, with imaginary modes and those under 50 cm⁻¹ raised to that, which understates the entropy of what is loosely bound. They leave out the layer's own vibrations and the entropy of its arrangements. The products apart have no energy here, so no rise to them is counted.", "°C": [200, 300, 400], "forward": {"rev-vdW-DF2_zero_point_change_to_the_top_eV": -0.05, "rev-vdW-DF2_prefactor_over_the_top_at_300_°C_per_s": "8.5e+12", "log10_rate_constant_per_s": {"rev-vdW-DF2": [0.1, 2.4, 4.0], "r²SCAN+rVV10": [-2.4, 0.4, 2.3], "optB88-vdW": [1.2, 3.3, 4.8], "RPBE": [-6.2, -2.8, -0.5], "range": [7.4, 6.1, 5.3], "range_without_RPBE": [3.6, 2.9, 2.5]}}, "from_the_gas": {"about": "Of an ideal gas that is trapped at every collision, and then either leaves or takes this step, on 15 sites a nm². It assumes a free way to where the path begins, which may be a ready hole in the layer, so the real chance may be orders of magnitude lower.", "collisions_per_site_and_s_at_10_Pa": [4900.0, 4500.0, 4100.0], "log10_chance_per_collision_if_the_way_in_is_free": {"rev-vdW-DF2": [-13.3, -11.6, -10.3], "r²SCAN+rVV10": [-15.6, -13.4, -11.9], "optB88-vdW": [-10.2, -9.0, -8.1], "RPBE": [-26.6, -22.5, -19.6], "range": [16.4, 13.5, 11.5], "range_without_RPBE": [5.4, 4.4, 3.8]}}}, "in_rev-vdW-DF2": {"apart": {"Si2Cl6*": "it lies clear of the slab"}, "along_the_path": {"before": {"eV_against_the_top_on_the_structures_mesh": -1.14, "parting_Si5–Cl7_Å": 2.04, "bonded": "it lies clear of the slab"}, "top": {"eV_against_the_top_on_the_structures_mesh": 0.0, "parting_Si5–Cl7_Å": 2.47, "bonded": "Cl to 1 Si"}, "after": {"eV_against_the_top_on_the_structures_mesh": -0.42, "parting_Si5–Cl7_Å": 4.25, "bonded": "Cl to 1 Si"}}, "at_the_top": {"bonds_to_the_slab_Å": {"Cl7–Si(s)": [2.37]}, "own_bonds_Å": {"Cl1–Si2": 2.06, "Si2–Cl3": 2.08, "Si2–Cl4": 2.08, "Si2–Si5": 2.38, "Si5–Cl6": 2.1, "Si5–Cl7": 2.47, "Si5–Cl8": 2.1}, "bader_charge_e": -0.66, "bader_charges_e": {"Cl1": -0.72, "Si2": 1.98, "Cl3": -0.73, "Cl4": -0.73, "Si5": 1.59, "Cl6": -0.73, "Cl7": -0.6, "Cl8": -0.72}, "work_function_eV": {"the_layer_alone": 3.16, "with_it": 4.28}, "wavenumbers_cm-1": "117i 12 13 21 31 38 49 55 61 66 111 125 152 163 171 184 210 234 325 437 501 509 527 556", "to_the_nearest_spectators_Å": ["Cl7–O(l) 2.86", "Cl7–H(l) 2.91", "Cl7–H(l) 3.04"], "structure_Å": "Cl1 0.00 0.00 8.16; Si2 0.03 -0.06 6.10; Cl3 -0.17 1.89 5.41; Cl4 1.91 -0.73 5.51; Si5 -1.58 -1.36 4.93; Cl6 -1.15 -3.35 5.46; Cl7 -1.54 -1.29 2.46; Cl8 -3.44 -0.88 5.77; Si(s) -0.97 -1.94 0.26; O(l) -3.37 0.73 1.61; H(l) 0.39 0.84 2.04; H(l) -4.56 -1.64 2.28"}}, "notes": ["In RPBE the reactant lies above the free molecule at this structure, so barriers and rates from that state mean little there."], "doubts": ["Some of these results are doubtful; see the notes after them."], "notes_on_the_results": {"doubts": ["The top, with the layer, moves an atom of the slab by about 1.01 Å, so it doesn't simply lie on the face as that was cut.", "Past the top one product has yet to bond to the surface. DFT didn't follow the rest of the way, so the barrier may be too low."]}, "run_times": ["a search for a fragment's layers with the learned potential PET-MAD (197 atoms): 11,168 s on 16 vCPUs (AMD EPYC).", "anneals by molecular dynamics, and relaxations with a learned potential, and not DFT (137 atoms): 53 s on one shared H100.", "relaxations with a learned potential, and not DFT (137 atoms): 2 s on one shared H100.", "rev-vdW-DF2 relaxation of a slab in our DFT code, 5 runs (137 atoms): 429 to 1,056 s each on 16 vCPUs (AMD EPYC, Intel Xeon).", "rev-vdW-DF2 single point on a slab in our DFT code, with a search for lower electronic states, 4 runs (137 to 145 atoms): 79 to 769 s each on 16 vCPUs (AMD EPYC, Intel Xeon).", "a search for a fragment's poses with the learned potential PET-MAD (95 atoms): 950 s on 16 vCPUs (AMD EPYC).", "a search for a step's saddles with the learned potential PET-MAD, 2 runs (95 to 145 atoms): 1,772 to 5,054 s each on 16 vCPUs (AMD EPYC, Intel Xeon).", "a search for a fragment's poses among spectators with the learned potential PET-MAD (145 atoms): 1,186 s on 16 vCPUs (Intel Xeon).", "rev-vdW-DF2 search for a saddle and its ends in our DFT code, with the learned potential PET-MAD choosing the steps (145 atoms): 2,640 s on 16 vCPUs (Intel Xeon).", "r²SCAN+rVV10 single point on a slab in our DFT code, with a search for lower electronic states, 2 runs (137 to 145 atoms): 496 to 656 s each on 16 vCPUs (Intel Xeon).", "optB88-vdW single point on a slab in our DFT code, with a search for lower electronic states, 2 runs (137 to 145 atoms): 163 to 200 s each on 16 vCPUs (Intel Xeon).", "RPBE single point on a slab in our DFT code, with a search for lower electronic states, 2 runs (137 to 145 atoms): 55 to 113 s each on 16 vCPUs (AMD EPYC, Intel Xeon).", "rev-vdW-DF2 force constants of an adsorbate by finite differences in our DFT code, 2 runs (145 atoms): 1,401 to 1,437 s each on 16 vCPUs (Intel Xeon)."]}